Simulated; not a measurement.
{"formula": "Sr2Ir3InGa4", "space_group": "P-4m2", "property": "orbital make-up of the electronic states", "method": {"name": "r²SCAN, with Löwdin's projections of the states", "program": "our DFT code", "known_error": "In our tests on 61 crystals, our DFT code and VASP agreed within 0.05 eV on a centre and 1 point on a share nine times in ten, but another choice of orbitals often changes a share by 10 to 60% of itself, and typically moves a centre by 0.1 eV, or by 0.3 for an early metal's d and 0.7 for a metal's p."}, "notes": ["Our DFT code projects the states on free atoms' orbitals, made orthogonal by Löwdin's method, and our own script averages over energy, so counts and shares are approximate.", "A shell's centre is the mean energy of the middle 80% of its filled states, over all its element's atoms, and its marks are the means around their 10% and 90% points. Its count includes its share of the bonds, so a formally empty shell has one too.", "Energies are from the Fermi level, and states are counted down to −12 eV, or −17 for In 5s, In 5p, Ga 4s and Ga 4p. A shell may have gaps between its marks, so its centre is a mean and needn't be a level. Weight in a distant band can pull a mark far out, and the centre too.", "Densities of states are of both spins, and are converged to about 5%, except beside narrow peaks and in dips. Those at the Fermi level are averaged over about 0.1 eV, so beside a steep edge they take in its tail.", "The rest of the states lies in shells that aren't named, such as most elements' outer s, or in no orbital, as between the atoms. Most metals' empty p shells aren't projected on, so their neighbours' counts and shares take in part of that weight.", "The empty d shell of Sr is projected on for the shares, and not for the counts.", "The d shell of Sr is wide enough to take in part of the neighbours' states, so its weight at the Fermi level can be too high.", "These states are calculated without spin–orbit coupling, which would split In 5p and Ir 5d."], "structure": {"cell": {"a": 4.273, "c": 10.942}, "sites": [["Sr", "2g", 0, 0.5, 0.2612], ["Ir", "1a", 0, 0, 0], ["Ir", "2g", 0, 0.5, 0.6232], ["In", "1b", 0.5, 0.5, 0], ["Ga", "1c", 0.5, 0.5, 0.5], ["Ga", "1d", 0, 0, 0.5], ["Ga", "2g", 0, 0.5, 0.8534]], "relaxed_in": "r²SCAN", "starting_structure": "a calculated one from the Alexandria database"}, "values": {"filled_shells": {"Ir 5d": {"electrons_per_atom": 8.2, "centre_eV": -2.38, "lower_mark_eV": -4.2, "upper_mark_eV": -1.1}, "In 5s": {"electrons_per_atom": 1.0, "centre_eV": -6.64, "lower_mark_eV": -9.3, "upper_mark_eV": -2.2}, "In 5p": {"electrons_per_atom": 2.3, "centre_eV": -3.72, "lower_mark_eV": -7.6, "upper_mark_eV": -0.6}, "Ga 4s": {"electrons_per_atom": 1.2, "centre_eV": -6.78, "lower_mark_eV": -9.1, "upper_mark_eV": -2.4}, "Ga 4p": {"electrons_per_atom": 2.2, "centre_eV": -3.26, "lower_mark_eV": -6.8, "upper_mark_eV": -0.6}}, "states_at_the_fermi_level_per_eV_per_atom": 0.46, "mean_states_per_eV_per_atom_in_ranges_from_the_fermi_level": {"−1.5 to 0 eV": 0.51, "−0.3 to 0 eV": 0.47, "0 to 0.3 eV": 0.5, "0 to 1.5 eV": 0.47}, "shares_at_the_fermi_level_percent": {"Ir 5d": 38, "Ga 4p": 29, "Sr 4d": 14, "In 5p": 6, "Ga 4s": 5, "In 5s": 1, "the rest": 7}, "states_at_the_fermi_level_per_eV_per_atom_of_its_element": {"Sr 4d": 0.33, "Ir 5d": 0.58, "In 5s": 0.051, "In 5p": 0.26, "Ga 4s": 0.053, "Ga 4p": 0.33}}, "ground_state": {"method": "r²SCAN", "program": "our DFT code", "energy_above_hull_meV_per_atom": 114, "magnetic_order": "none"}, "notes_on_the_results": {"notes": ["Within 1.5 eV of the Fermi level the density of states, per eV and atom and averaged over about 0.1 eV, is highest (0.67) at the lower end of that range. Within 1.5 eV of the Fermi level it is lowest (0.37) at the upper end of that range."]}, "run_times": {"this_property": ["Our DFT code, r²SCAN single point with density of states, 2 runs (10 atoms, 256 k-points, 1,350-point k-mesh for the density of states): 19 to 55 s each on 16 vCPUs.", "Of these, the runs added for the analysis of the shells (methods run: r²SCAN) used 5.1 vCPU-minutes.", "Of these, the runs added for the analysis of the Fermi level (methods run: r²SCAN) used 15 vCPU-minutes.", "A calculation may also rest on runs that weren't added for it."]}}